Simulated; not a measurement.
{"formula": "Ca4RuZn", "space_group": "C2/c", "property": "Bader charges", "method": {"name": "r²SCAN, with Bader's analysis of the density", "program": "our DFT code", "known_error": "In our tests on over 100 crystals, our DFT code's and VASP's mean charges of an element differed by 0.01 e in the median, and by about 0.3 e at most, in perchlorates, where our DFT code's match a calculation with all the electrons."}, "notes": ["A Bader charge is not an oxidation state: in a salt it's usually smaller, and in an alloy it also counts how the atoms share the space.", "Our own script averages the atoms' charges, and gives any maximum of the density on a bond between two like atoms of a non-metal or metalloid to those atoms.", "Electrons between the atoms, as in an electride, count as an atom's unless the density has a maximum there."], "structure": {"cell": {"a": 9.315, "b": 13.643, "c": 6.486, "beta": 121.6}, "sites": [["Ca", "8f", 0.1142, 0.1678, 0.0849], ["Ca", "8f", 0.2146, 0.4376, 0.2915], ["Ru", "4e", 0, 0.0013, 0.25], ["Zn", "4e", 0, 0.6371, 0.25]], "relaxed_in": "r²SCAN", "starting_structure": "a calculated one from the Alexandria database"}, "values": {"mean_charges_e": {"Ca": 1.14, "Ru": -2.52, "Zn": -2.05}, "mean_basin_volumes_Å3": {"Ca": 19.2, "Ru": 44.0, "Zn": 54.7}}, "ground_state": {"method": "r²SCAN", "program": "our DFT code", "energy_above_hull_meV_per_atom": 88, "magnetic_order": "none"}, "run_times": {"this_property": ["Our DFT code, r²SCAN single point with Bader charges (12 atoms, 288 k-points): 30 s on 16 vCPUs (AMD EPYC)."]}}